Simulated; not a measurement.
{"formula": "NiZrSnSe3", "space_group": "Cmcm", "property": "optical response and colour of a metal", "method": {"name": "r²SCAN+rVV10", "program": "dft", "known_error": "In our tests on 21 metals, its reflectance near 633 nm missed the measured one by 4 percentage points in the median, but by 19 to 28 in copper, TiN and AuAl₂, and in an earlier test by 38 in VN."}, "notes": ["The spectrum is that of independent particles, without local fields or spin–orbit coupling. The free electrons' damping isn't calculated, but taken as 0.1 eV. The transitions between bands are smeared by 0.1 eV, and their lifetimes, which would smooth peaks and dips, are left out.", "A reflectance is a flat surface's at normal incidence, and the colour is that of its mirror reflection in daylight. They and ε are means over polarisations. The film is free-standing and has that mean ε, and the sunlight is AM1.5G. The sphere is far smaller than the wavelength, and a value for a range is a mean over photon energy.", "Local fields would change ε most for light polarised perpendicular to its layers."], "caution": "Some of these results are doubtful; see the notes after them.", "structure": {"cell": {"a": 3.736, "b": 13.976, "c": 10.132}, "sites": [["Ni", "4c", 0, 0.4416, 0.25], ["Zr", "4a", 0, 0, 0], ["Sn", "4c", 0, 0.7992, 0.25], ["Se", "4c", 0, 0.0584, 0.25], ["Se", "8f", 0, 0.3624, 0.039]], "relaxed_in": "r²SCAN+rVV10", "starting_structure": "a calculated one from the Alexandria database"}, "values": {"unscreened_plasma_energy_of_free_electrons_eV": null, "polarisation_of_plasmon_and_onset": "none, as they are those of the mean ε", "lowest_plasmon_eV": null, "interband_onset_eV": null, "reflectance_percent": {"450 nm": 40, "550 nm": 44, "633 nm": 49, "650 nm": 50}, "permittivity_at_633_nm": {"ε1": 8.6, "ε2": 22}, "interband_ε2": {"0.5 eV": 4.0, "0.75 eV": 3.0, "1 eV": 3.5, "1.25 eV": 7.4, "1.5 eV": 12, "2 eV": 21, "3 eV": 11, "5 eV": 11}, "colour_CIELAB": {"L*": 73, "a*": 1, "b*": 6, "C*": 6}, "sunlight_absorbed_by_an_opaque_piece_percent": 56, "daylight_through_a_10_nm_film_percent": 29, "width_of_hyperbolic_range_eV": 0.0, "absorption_of_a_small_sphere_in_water_um2_per_um3": {"400 to 700 nm": 13, "700 to 1350 nm": 2.0}, "mean_interband_ε2_from_800_to_2500_nm": 5.7}, "ground_state": {"method": "r²SCAN+rVV10", "program": "dft", "energy_above_hull_meV_per_atom": 89, "magnetic_order": "none"}, "notes_on_the_results": {"notes": ["In this method it is a semimetal, whose few free carriers depend on how the Fermi level is smeared. Their plasma energy comes out about 0.9 eV (1.4 along a, 0.2 along b and 0.8 along c), which is too rough to count as a value, and the plasmon gets none either.", "Up to 8 eV, the mean ε₂ of the transitions between bands has local peaks of 23 at 1.9 eV and 11 at 4.9 eV. It is already over 1 at 0.3 eV, the lowest energy that is looked at, so no onset is given.", "At 633 nm, by axis, ε is 9.3 + 17i along a, 11 + 13i along b and 5.8 + 37i along c. Depending on the polarisation, it reflects 46% along a, 41% along b and 61% along c, a contrast of 20 points.", "Between 0.5 and 5 eV, a small sphere of it in water absorbs with its most prominent peak at 3.80 eV, where its cross-section for each volume is 28 μm² per μm³ and ε is 0.32 + 11i for the polarisation that absorbs most. By 5 eV that cross-section has risen further, to 42. The sphere's plasmon needs ε₁ near −3.5 and a small ε₂.", "From 4.95 eV to 6.04 eV, ε₁ is negative for one polarisation and positive for another, and that is the widest of several such stretches. But to count as hyperbolic it has to be larger in size than ε₂ in both, and no such range is 0.05 eV wide. Within that stretch it comes nearest at 5.42 eV, where ε is 0.02 + 9.3i along a, 1.6 + 11i along b and −1.6 + 10i along c.", "The remaining notes are on the crystal's structure and ground state.", "The ground state's bands, in r²SCAN+rVV10, touch or overlap only slightly, and that functional can close a real gap."]}, "run_times": {"this_property": ["r²SCAN+rVV10 single point with independent-particle optics (12 atoms, 288 k-points, 144-point k-mesh for the optics, 187 bands, k·p interpolation between the k-points): 47 s on 16 vCPUs (Intel Xeon)."]}}